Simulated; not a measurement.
{"formula": "Sc2RuZn3", "space_group": "P6_3/mmc", "property": "Mössbauer parameters", "of": {"nucleus": "99Ru"}, "method": {"name": "r²SCAN", "program": "dft", "known_error": "In our tests its isomer shifts missed 11 measured ones by 0.06 mm/s on average, of a range of 1.9."}, "notes": ["The parameters are for atoms at rest. Velocities are for the γ ray of 89.4 keV. The coupling is eQVzz, for the excited level's tabulated quadrupole moment Q of +231 mb (Stone, IAEA, INDC(NDS)-0833, 2021).", "The isomer shift is against Ru metal, from the density at the nucleus by a straight line that is fitted to the measured shifts of 11 sites. Four of those are complex ions, which we calculated in salts of our own choice. We haven't compared this nucleus's calculated couplings with measured ones."], "caution": "The crystal's structure or ground state is in some doubt; see the notes after the results.", "structure": {"cell": {"a": 5.055, "c": 8.777}, "sites": [["Sc", "4f", "1/3", "2/3", 0.0537], ["Ru", "2a", 0, 0, 0], ["Zn", "6h", 0.8332, 0.6664, 0.25]], "relaxed_in": "r²SCAN", "starting_structure": "a calculated one from the Alexandria database"}, "values": {"sites": {"Ru": {"isomer_shift_mm_per_s": -0.16, "quadrupole_coupling_mm_per_s": -0.41, "Vzz_1e21_V_per_m2": -5.33, "asymmetry": 0, "Vzz_axis": "along c"}}}, "ground_state": {"method": "r²SCAN", "program": "dft", "energy_above_hull_meV_per_atom": 36, "magnetic_order": "none"}, "notes_on_the_results": {"notes": ["By Löwdin's projections, Ru's d orbitals hold 7.82 electrons, and dxy + dx²−y² − (dxz + dyz)/2 − dz² is −0.02, with z along the axis of Vzz. These counts move charge from anions to cations, so they compare only between sites with like neighbours, and to about 0.03 electron. A positive imbalance makes Vzz more positive, but uneven p orbitals, which aren't counted, often outweigh it.", "The remaining notes are on the crystal's structure and ground state.", "Another structure of this formula, one from Alexandria in space group R-3m, lies 30 meV per atom below the crystal."]}, "run_times": {"this_property": ["r²SCAN single point with electric field gradients (12 atoms, 1,352 k-points): 13 s on 16 vCPUs (Intel Xeon).", "r²SCAN single point with electric field gradients (12 atoms, 600 k-points): 49 s on 4 vCPUs (Intel Xeon).", "r²SCAN single point (12 atoms, 600 k-points): 33 s on 4 vCPUs (Intel Xeon).", "Together these used 8.9 vCPU-minutes."]}}